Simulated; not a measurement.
{"formula": "PbMnCl5", "space_group": "C2/c", "property": "relaxed structure and formation energy", "method": {"name": "r²SCAN+U+rVV10 (U = 1.7 eV on Mn)", "program": "dft", "known_error": "On oxides and halides with a U in our tests, it missed measured formation enthalpies by 0.03 eV per atom and volumes by 2% on average. Its competing phases and elements may have used any of our builds. Put on one zero, their energies agreed within 0.13 meV per atom in nine of ten, but about one magnetic run in fifty ended in another state."}, "notes": ["A learned potential took the relaxation's first steps, and DFT finished it. No distortion of lower symmetry was looked for, except any that an order of spins or orbitals brings, so the crystal may be unstable against one.", "The values with spin–orbit coupling rest on a further run, with no atom moved and the spins started along c. All the others leave it out. In our tests on four compounds of Pb, formation energies lay 0.12 eV per atom below measured enthalpies on average without the coupling, and 0.03 below with it.", "The hull is built from a list of measured and predicted phases of these elements, in the same method. Most of those were relaxed by a learned potential and then loosely by DFT, which in a few left the potential's cell as it was.", "The energies of the metals with a U, and of O₂, F₂ and Cl₂, each have a shift that is fitted to measured formation enthalpies.", "A label such as Cl1 counts that element's sites, in the structure's order.", "The formation energy is relative to fcc Pb, Mn's fitted energy and Cl₂'s fitted energy.", "Our list of phases has no other structure of this formula, so none was compared.", "In our tests on five chlorides and bromides, the gap in r²SCAN with a U was up to 1.5 eV too narrow.", "r²SCAN+U+rVV10 can choose the wrong magnetic order, or give one to a crystal that really has none."], "caution": "Some of these results are doubtful; see the notes after them.", "structure": {"cell": {"a": 8.952, "b": 9.141, "c": 9.584, "beta": 109.55}, "sites": [["Pb", "4e", 0, 0.067, 0.25], ["Mn", "4c", 0.25, 0.25, 0], ["Cl", "4e", 0, 0.761, 0.25], ["Cl", "8f", 0.0879, 0.3326, 0.1203], ["Cl", "8f", 0.2072, 0.0087, 0.0536]], "relaxed_in": "r²SCAN+U+rVV10 (U = 1.7 eV on Mn)", "before_relaxation": {"source": "a calculated one from the Alexandria database", "space_group": "C2/c", "cell": {"a": 9.204, "b": 9.82, "c": 9.478, "beta": 108.57}, "sites": [["Pb", "4e", 0, 0.0555, 0.25], ["Mn", "4c", 0.25, 0.25, 0], ["Cl", "4e", 0, 0.7729, 0.25], ["Cl", "8f", 0.095, 0.316, 0.1276], ["Cl", "8f", 0.2124, 0.0219, 0.0508]]}}, "values": {"formation_energy_eV_per_atom": -1.262, "energy_above_hull_meV_per_atom": 49, "band_gap_eV": 1.16, "gap_is_direct": false, "least_direct_gap_eV": 1.29, "density_g_per_cm3": 3.95, "volume_Å3_per_atom": 26.4, "magnetic_order": "antiferromagnetic", "kind_of_order_is_decided_in_this_method": true, "net_moment_μB_per_formula_unit": 0.0, "formation_energy_with_spin_orbit_eV_per_atom": -1.217, "band_gap_with_spin_orbit_eV": 1.13, "dimensions_of_bonding": 3, "is_polar": false, "nearest_neighbours_Å": {"Mn–Cl": 2.26, "Pb–Cl": 2.8}, "neighbours": {"Pb": "7 Cl at 2.80 to 3.10 Å", "Mn": "6 Cl (2 at 2.26, 2 at 2.33 and 2 at 2.68 Å) [MnCl₆ octahedron, uneven bonds]", "Cl1": "2 Mn at 2.68 Å and 1 Pb at 2.80 Å", "Cl2": "1 Mn at 2.26 Å and 1 Pb at 2.95 Å (Mn–Cl–Pb 104°)", "Cl3": "1 Mn at 2.33 Å and 2 Pb at 2.96 and 3.10 Å"}, "shortest_distances_of_other_pairs_Å": {"Pb–Mn": 3.94}, "lowest_mixture_of_other_formulas": [{"formula": "MnCl3", "space_group": "P-1", "share_of_atoms": 0.571, "formation_energy_eV_per_atom": -1.253, "structure_is_by_analogy": true}, {"formula": "PbCl2", "space_group": "Pnma", "share_of_atoms": 0.429, "formation_energy_eV_per_atom": -1.389, "structure_is_from": "the Materials Project"}], "energy_above_that_mixture_meV_per_atom": 49}, "notes_on_the_results": {"notes": ["Through its 7 Cl, Pb shares edges with 2 Pb and 4 Mn. Through its 6 Cl, Mn shares edges with 4 Pb, and corners with 2 Mn (Mn–Cl–Mn 176°).", "Occupations of the d shells' natural orbitals, out of 1 for each spin, with U = 1.7 eV on Mn: Mn, majority 1.00 × 3, 0.99, 0.61 and minority 0.26, 0.13, 0.07, 0.06, 0.05.", "The electrons with a U may settle in several states, and this is the lowest that a search found in this cell.", "The band gap is indirect, from Γ to the zone-boundary point k = (0, 1, 0). The least direct gap lies at Γ. Here k is in the reciprocal axes of the conventional cell."]}, "run_times": {"relaxation_and_ground_state": ["The learned potential PET-OMat, first guess at the structure, which DFT may not use (14 atoms): 10 s on 4 vCPUs (AMD EPYC).", "r²SCAN+U+rVV10 single point, 4 runs (14 atoms, spin-polarised): from 18 s to 21 s (both of those: 30 k-points) on 4 vCPUs (Intel Xeon), summing to 76 s.", "r²SCAN+U+rVV10 single point, 16 runs (spin-polarised): from 10 s (14 atoms, 48 k-points, light settings) to 40 s (56 atoms, 12 k-points, light settings) on 16 vCPUs (Intel Xeon), summing to 5.1 min.", "r²SCAN+U+rVV10 search for the lowest filling of the orbitals, 2 runs (14 atoms, 9 k-points, spin-polarised, light settings): 30 to 53 s each on 4 vCPUs (Intel Xeon).", "r²SCAN+U+rVV10 relaxation, 5 runs (14 atoms, spin-polarised): from 16 s (48 k-points, 2 steps) to 36 s (45 k-points, 9 steps) on 16 vCPUs (Intel Xeon), summing to 1.9 min.", "r²SCAN+U+rVV10 single point with band energies, 3 runs (14 atoms, spin-polarised): from 9 s (18 k-points, bands at 16 k-points) to 71 s (96 k-points, bands at 121 k-points) on 16 vCPUs (Intel Xeon), summing to 1.7 min.", "r²SCAN+U+rVV10+SOC single point with band energies (14 atoms, 18 k-points, bands at 16 k-points): 26 s on 16 vCPUs (Intel Xeon).", "Together these used 2.6 vCPU-hours."]}}